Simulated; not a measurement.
{"formula": "Fr3PdH5", "space_group": "P4/mbm", "property": "band gap", "method": {"name": "HSE06, without phonons or spin–orbit coupling, but for the values that name the coupling", "program": "dft", "known_error": "In our tests on nine compounds of Pd, Pt or Ir without moments, none an oxide, fluoride or chloride, HSE06 missed the measured gap by 0.3 eV on average, either way."}, "notes": ["The change that spin–orbit coupling makes to the gap is from HSE06 made self-consistent with it.", "The remaining notes are on the crystal's structure and ground state.", "Nearly all the compounds of Fr from which the hull is built are copies of like elements' compounds, so a missing competing phase is likelier than usual."], "values": {"band_gap_eV": 2.84, "gap_type": "indirect", "valence_top_at": "Z", "conduction_bottom_at": "M", "least_direct_gap_eV": 3.08, "least_direct_gap_at": "Z", "band_gap_with_spin_orbit_eV": 2.81, "least_direct_gap_with_spin_orbit_eV": 2.98}, "structure": {"cell": {"a": 8.328, "c": 6.413}, "sites": [["Fr", "2a", 0, 0, 0], ["Fr", "4h", 0.1839, 0.6839, 0.5], ["Pd", "2d", 0, 0.5, 0], ["H", "2b", 0, 0, 0.5], ["H", "8k", 0.3997, 0.8997, 0.1797]], "relaxed_in": "r²SCAN", "starting_structure": "a guess, made by putting other elements into another crystal's structure, with its cell estimated from like compounds, by learned potentials and a fit to DFT's volumes"}, "ground_state": {"method": "r²SCAN", "program": "dft", "energy_above_hull_meV_per_atom": 0, "band_gap_eV": 2.28, "band_gap_with_spin_orbit_eV": 2.26, "magnetic_order": "none"}, "run_times": {"this_property": ["HSE06 single point with band energies (18 atoms, 36 k-points, bands at 3 k-points): 13 s on 32 vCPUs (AMD EPYC).", "HSE06 single point (18 atoms, 8 k-points): 11 s on 16 vCPUs (Intel Xeon).", "HSE06+SOC single point (18 atoms, 8 k-points): 3.4 min on 32 vCPUs (AMD EPYC).", "Together these used 2.0 vCPU-hours."]}}